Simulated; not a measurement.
{"formula": "BaCuGa3", "space_group": "Cmcm", "property": "orbital make-up of the electronic states", "method": {"name": "r²SCAN, with Löwdin's projections of the states", "program": "our DFT code", "known_error": "In our tests on 61 crystals, our DFT code and VASP agreed within 0.05 eV on a centre and 1 point on a share nine times in ten, but another choice of orbitals often changes a share by 10 to 60% of itself, and typically moves a centre by 0.1 eV, or by 0.3 for an early metal's d and 0.7 for a metal's p."}, "notes": ["Our DFT code projects the states on free atoms' orbitals, made orthogonal by Löwdin's method, and our own script averages over energy, so counts and shares are approximate.", "A shell's centre is the mean energy of the middle 80% of its filled states, over all its element's atoms, and its marks are the means around their 10% and 90% points. Its count includes its share of the bonds, so a formally empty shell has one too.", "Energies are from the Fermi level, and states are counted down to −12 eV, or −17 for Ba 5p, Ga 4s and Ga 4p. A shell may have gaps between its marks, so its centre is a mean and needn't be a level. Weight in a distant band can pull a mark far out, and the centre too.", "Densities of states are of both spins, and are converged to about 5%, except beside narrow peaks and in dips. Those at the Fermi level are averaged over about 0.1 eV, so beside a steep edge they take in its tail.", "The rest of the states lies in shells that aren't named, such as most elements' outer s, or in no orbital, as between the atoms. Most metals' empty p shells aren't projected on, so their neighbours' counts and shares take in part of that weight.", "The empty d shell of Ba is projected on for the shares, and not for the counts.", "The d shell of Ba is wide enough to take in part of the neighbours' states, so its weight at the Fermi level can be too high.", "These states are calculated without spin–orbit coupling, which would split Ba 5p."], "structure": {"cell": {"a": 6.392, "b": 10.752, "c": 6.179}, "sites": [["Ba", "4c", 0, 0.243, 0.25], ["Cu", "4c", 0, 0.8876, 0.25], ["Ga", "4c", 0, 0.6436, 0.25], ["Ga", "8e", 0.2577, 0, 0]], "relaxed_in": "r²SCAN", "starting_structure": "a calculated one from the Alexandria database"}, "values": {"filled_shells": {"Ba 5p": {"electrons_per_atom": 5.9, "centre_eV": -13.24, "lower_mark_eV": -13.4, "upper_mark_eV": -11.7}, "Cu 3d": {"electrons_per_atom": 9.7, "centre_eV": -3.03, "lower_mark_eV": -3.6, "upper_mark_eV": -2.4}, "Ga 4s": {"electrons_per_atom": 1.3, "centre_eV": -5.89, "lower_mark_eV": -9.0, "upper_mark_eV": -1.9}, "Ga 4p": {"electrons_per_atom": 2.3, "centre_eV": -2.77, "lower_mark_eV": -8.4, "upper_mark_eV": -0.5}}, "states_at_the_fermi_level_per_eV_per_atom": 0.38, "mean_states_per_eV_per_atom_in_ranges_from_the_fermi_level": {"−1.5 to 0 eV": 0.51, "−0.3 to 0 eV": 0.39, "0 to 0.3 eV": 0.34, "0 to 1.5 eV": 0.31}, "shares_at_the_fermi_level_percent": {"Ga 4p": 55, "Ba 5d": 23, "Ga 4s": 9, "Cu 3d": 6, "the rest": 7}, "states_at_the_fermi_level_per_eV_per_atom_of_its_element": {"Ba 5d": 0.44, "Cu 3d": 0.11, "Ga 4s": 0.056, "Ga 4p": 0.35}}, "ground_state": {"method": "r²SCAN", "program": "our DFT code", "energy_above_hull_meV_per_atom": 42, "magnetic_order": "none"}, "notes_on_the_results": {"notes": ["Within 1.5 eV of the Fermi level the density of states, per eV and atom and averaged over about 0.1 eV, is highest (0.68) at −1.10 eV. Within 1.5 eV of the Fermi level it is lowest (0.22) at +1.20 eV."]}, "run_times": {"this_property": ["Our DFT code, r²SCAN single point with density of states, 2 runs (10 atoms, 294 k-points, 1,584-point k-mesh for the density of states): 33 to 38 s each on 16 vCPUs (AMD EPYC).", "Of these, the runs added for the analysis of the shells (methods run: r²SCAN) used 8.8 vCPU-minutes.", "Of these, the runs added for the analysis of the Fermi level (methods run: r²SCAN) used 10 vCPU-minutes.", "A calculation may also rest on runs that weren't added for it."]}}